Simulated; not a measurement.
{"formula": "LiCaN", "space_group": "Pnma", "property": "dielectric response", "method": {"name": "r²SCAN perturbation theory, at 0 K", "program": "dft", "known_error": "In our tests against measurements, in r²SCAN, electronic permittivities of main-group and closed-shell compounds were typically 4% too high (65 crystals), and static ones under 20 were 4% off (85, mostly measured at room temperature)."}, "notes": ["The indices and the reflectance, at normal incidence, hold well below the gap and above the vibrations, and the polarisability is by Clausius and Mossotti's relation. A single permittivity is a mean over directions, and the single index and the reflectance follow from the mean electronic permittivity. The principal indices are listed lowest first, and the birefringence is their spread.", "Tensors have x along a and y in the plane of a and b, and a Born tensor is that of the atom at its site's listed position, with a row for each direction of the field.", "The listed frequencies are harmonic, at Γ and transverse, with each degenerate set given once. Stability away from Γ wasn't calculated.", "The remaining notes are on the crystal's structure and ground state.", "The gap in r²SCAN is typically 20 to 30% too narrow, by our tests."], "caution": "Some of these results are doubtful; see the notes after them.", "structure": {"cell": {"a": 8.453, "b": 3.643, "c": 5.507}, "sites": [["Li", "4c", 0.047, 0.25, 0.074], ["Ca", "4c", 0.156, 0.25, 0.5255], ["N", "4c", 0.4075, 0.25, 0.7393]], "relaxed_in": "r²SCAN", "starting_structure": "a calculated one from the Materials Project"}, "values": {"static_permittivity": 12.1, "electronic_permittivity": 5.28, "ionic_permittivity": 6.83, "refractive_index": 2.3, "principal_refractive_indices": [2.265, 2.292, 2.337], "birefringence": 0.073, "reflectance_below_the_gap": 0.155, "electronic_polarisability_Å3_per_formula_unit": 5.95, "static_permittivity_tensor": [[11.6, 0, 0], [0, 12.4, 0], [0, 0, 12.3]], "electronic_permittivity_tensor": [[5.46, 0, 0], [0, 5.13, 0], [0, 0, 5.25]], "born_charges_e": [{"site": "Li", "mean": 0.78, "tensor": [[0.65, 0, 0.18], [0, 0.83, 0], [0.09, 0, 0.86]]}, {"site": "Ca", "mean": 2.01, "tensor": [[2.08, 0, -0.07], [0, 1.99, 0], [0.06, 0, 1.96]]}, {"site": "N", "mean": -2.79, "tensor": [[-2.73, 0, -0.05], [0, -2.82, 0], [-0.06, 0, -2.82]]}], "infrared_active_frequencies_cm-1": [160, 198, 241, 277, 330, 335, 340, 424, 450, 488, 517, 551], "permittivity_that_each_adds": [0.1, 0.04, 1.16, 0.24, 1.34, 1.68, 0.0, 1.27, 0.61, 0.35, 0.01, 0.02], "other_optical_frequencies_cm-1": [131, 164, 166, 191, 198, 208, 223, 250, 271, 312, 330, 341, 372, 403, 418, 440, 477, 527, 533, 627, 627], "highest_polar_longitudinal_frequency_cm-1": 591}, "ground_state": {"method": "r²SCAN", "program": "dft", "energy_above_hull_meV_per_atom": 0, "magnetic_order": "none"}, "notes_on_the_results": {"notes": ["The k-mesh may be coarse for the vibrations. It wasn't refined further, since a small error in their forces would change the static permittivity by under 4%.", "Of the 6.83 that the ions add to the mean permittivity, 1.68 comes from the vibration at 335 cm⁻¹ (kinetic energy 62% N and 30% Ca), 1.34 from that at 330 cm⁻¹ (52% N, 35% Ca and 14% Li) and 1.27 from that at 424 cm⁻¹ (54% Li and 46% N). The lowest vibration that adds 0.1 or more is at 160 cm⁻¹ (58% Ca, 22% N and 20% Li), and adds 0.10. The polar vibrations' mean frequency, weighted by what each adds and taken over inverse squares, is 319 cm⁻¹.", "The lowest optical vibration's kinetic energy is 65% Ca and 27% N, and the highest one's 99% Li.", "The structure's symmetry forbids piezoelectricity."]}, "run_times": {"this_property": ["r²SCAN DFPT Γ-point phonons, permittivity and Born charges with their ground state (12 atoms, 96 k-points, further k-points of its own for the field's response): 23 s on 16 vCPUs (AMD EPYC)."]}}